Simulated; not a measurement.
{"formula": "SrSe", "space_group": "Fm-3m", "property": "the elastic constants, and the bulk, shear and Young's moduli", "method": {"name": "small strains, starting from the crystal as relaxed in r²SCAN+D4", "program": "our DFT code", "run_in": "r²SCAN+D4", "as_run": ["Our DFT code strained the relaxed crystal, in r²SCAN+D4."], "in_general": "The cell is strained slightly along each independent direction, its atoms are relaxed, and the elastic constants are read from the stresses, in the ground state's own method and magnetic order. The moduli are Hill's means for a dense polycrystal at 0 K. They say how a perfect crystal gives at first, and nothing of when it yields or breaks. Our DFT code, VASP or ABINIT gives the forces and stresses, and our own scripts fit the constants to them. Outside our DFT code they also relax the atoms, and they correct VASP's stress for its cutoff."}, "notes": ["Our DFT code strained the relaxed crystal, in r²SCAN+D4."], "structure": {"cell": {"a": 6.256}, "sites": [["Sr", "4a", 0, 0, 0], ["Se", "4b", 0.5, 0.5, 0.5]], "relaxed_in": "r²SCAN+D4", "starting_structure": "a measured one from the Crystallography Open Database"}, "values": {"bulk_modulus_in_GPa": 46, "shear_modulus_in_GPa": 31, "Young's_modulus_in_GPa": 75}, "notes_on_the_results": {"notes": ["Elastic constants in GPa (atoms relaxed under strains of about 1%): C₁₁ = 107, C₁₂ = 15.2, C₄₄ = 23.1.", "A polycrystal, by Hill's mean: bulk modulus 45.8 GPa, shear modulus 30.5 GPa, Young's modulus 74.9 GPa, Poisson's ratio 0.23.", "A scan of these strained cells with the program dftd4 found no sharp step in D4."]}, "run_times": {"this_calculation": ["Our DFT code, r²SCAN+D4 relaxation in a fixed cell for the elastic constants, 3 runs (2 atoms, 7×7×7 k-mesh, 1 step): 4 to 6 s each on 4 vCPUs (Intel Xeon), summing to 16 s.", "dftd4, D4 dispersion coefficients under strain (2 atoms): 1 s on 4 vCPUs (Intel Xeon).", "Together these used 68 vCPU-seconds."]}}